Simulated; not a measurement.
{"fragment": "Si", "formula": "Si", "face": "Ir(111)", "about": "Part of a network of reactions for the thermal atomic layer deposition of Ir on itself. The slab was cut from the crystal at rev-vdW-DF2's lattice (a = 3.859 Å), and is 11.1 Å thick, with its lowest 67% of atoms held. In rev-vdW-DF2's tests of this slab with Cl, CO and an adatom, a finer k-mesh than the energies' moved an energy of adsorption by up to 0.02 eV (1.0%), a wider cell (where the site was the same) by 0.05 eV (2.3%), and more held layers by 0.06 eV (2.9%), where the percentages are of those energies' mean size.", "method": "Plane-wave PAW DFT. rev-vdW-DF2 made the structures and vibrations, from starts that learned potentials proposed, and r²SCAN+rVV10, optB88-vdW and RPBE are single points on those structures. optB88-vdW is close kin to rev-vdW-DF2, so their agreement shows little, and RPBE has no dispersion, so it binds large fragments too weakly. A star marks what is adsorbed. Each fragment is alone in its cell on a clean face, where a film that grows is crowded and rough. Energies are electronic, with no zero-point energy unless they say so. The slab is Ir96, with its lowest 64 atoms held, in a cell of 1.03 nm² by 25 Å, with a dipole correction. Its k-mesh is 2×2 shifted for structures and 3×3 shifted for energies, which are extrapolated from a Gaussian smearing of 0.2 eV. Each energy had a search for lower electronic states. rev-vdW-DF2's also tested for a magnet, and the other methods have spin only where it found one. Free molecules and solids were relaxed in rev-vdW-DF2 too, in cells and meshes of their own, and each method has one cutoff for them and the slab. Atoms count as bonded within 1.22 times the sum of their covalent radii plus 0.1 Å, and hollows of different stacking aren't told apart. Wavenumbers are with the slab held still, so by the reduced mass the stretch of a bond to one of its atoms is too low, by up to about half where that atom is much the lighter.", "search": "The learned potential PET-MAD relaxed 32 starts, which were made by docking it at random sites. Another learned potential relaxed 48 more starts. DFT relaxed 2 of the proposed structures.", "known_errors": ["Against 9 binding energies of H, O and small molecules on Ru, Rh and Ir, derived from measurements, the mean absolute error was 0.33 eV (29% of the mean size) in rev-vdW-DF2, 0.49 (43%) in r²SCAN+rVV10, 0.33 (29%) in optB88-vdW and 0.29 (25%) in RPBE. In rev-vdW-DF2, all of them were too strong. RPBE's error is mostly that of NH₃ and two alkanes, which it binds too weakly or not at all. In rev-vdW-DF2, 7 differences between them of over 0.2 eV (0.61 on average) were 25% off, and 100% had the right sign. So rev-vdW-DF2 missed our pass mark (0.2 eV and 25%, with differences under 50% off and 85% right in sign). Trends between faces are barely tested. No measured case had a halogen, a precursor or a large ligand, or was on Mo or a compound.", "No measured case had B, Si, P, a bare cluster or a C–C scission, and the error in an energy of formation grows with each atom.", "A random 75 early fragments were searched again, about three times as hard and from another seed. In rev-vdW-DF2 that found a state over 0.1 eV lower (3% of a mean formation energy) in 6 of them, by at most 0.8 eV. The larger ones among them had had about 50 to 65 starts on PET-MAD, where later ones have 112."], "formation_energy_eV": {"reaction": "SiH4(g) → Si* + 2 H2(g)", "rev-vdW-DF2": -1.61, "r²SCAN+rVV10": -1.7, "optB88-vdW": -1.48, "RPBE": -1.2, "range": "0.50 eV, 33% of their mean size (0.22 eV without RPBE)", "signs": "agree"}, "in_rev-vdW-DF2": {"bonded": "Si to 3 Ir", "bonds_to_the_slab_Å": {"Si1–Ir(s)": [2.36, 2.37, 2.37]}, "bader_charge_e": 0.98, "work_function_eV": {"clean": 5.75, "with_it": 5.53}, "d_band_centre_of_the_bonded_atoms_when_clean_eV": -2.13, "largest_move_of_a_slab_atom_Å": 0.12, "wavenumbers_cm-1": "213 220 340", "poses_and_their_eV_above_it_on_the_structures_mesh": [["Si to 3 Ir", 0.0], ["Si to 3 Ir", 0.09]], "structure_Å": "Si1 0.00 0.00 1.74; Ir(s) -1.45 -0.82 0.06; Ir(s) 1.43 -0.83 0.06; Ir(s) -0.02 1.67 0.06"}, "run_times": ["a search for a fragment's poses with the learned potential PET-MAD (97 atoms): 58 s on 16 vCPUs (AMD EPYC).", "relaxations with a learned potential, and not DFT (97 atoms): 3 s on one shared H100.", "rev-vdW-DF2 relaxation of a slab, 3 runs (96 to 97 atoms): 58 to 68 s each on 16 vCPUs (AMD EPYC).", "rev-vdW-DF2 single point on a slab, with a search for lower electronic states, 3 runs (96 to 97 atoms): 31 to 459 s each on 16 vCPUs (AMD EPYC).", "r²SCAN+rVV10 single point on a slab, with a search for lower electronic states, 2 runs (96 to 97 atoms): 200 to 237 s each on 16 vCPUs (AMD EPYC).", "optB88-vdW single point on a slab, with a search for lower electronic states, 2 runs (96 to 97 atoms): 49 to 68 s each on 16 vCPUs (AMD EPYC).", "RPBE single point on a slab, with a search for lower electronic states, 2 runs (96 to 97 atoms): 55 to 59 s each on 16 vCPUs (AMD EPYC).", "rev-vdW-DF2 force constants of an adsorbate by finite differences in the DFT code (97 atoms): 176 s on 16 vCPUs (AMD EPYC)."]}